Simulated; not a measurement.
{"formula": "Cs2PbSn2S4", "space_group": "C2/m", "property": "effective masses", "method": {"name": "r²SCAN+rVV10 without spin–orbit coupling or phonons, as the bare bands' conductivity masses, averaged over each edge's carriers at 300 K", "program": "The DFT code and BoltzTraP2 26.3.1", "known_error": "In our tests against HSE06 with spin–orbit coupling, r²SCAN's mean masses were 8% off for the electrons of 12 semiconductors and 13% off for the holes of nine, which were mostly too light."}, "notes": ["A carrier's mass is the harmonic mean over directions.", "The distance to the next band is the least at one k-point, among the states within 0.1 eV of the edge.", "Spin–orbit coupling on its heavy atoms can change the masses markedly.", "Coordinates of k are in the reciprocal axes of the conventional cell."], "caution": "The crystal's structure or ground state is in some doubt; see the notes after the results.", "values": {"electron_mass_mₑ": 0.57, "electron_masses_by_direction_mₑ": {"at 6° from the normal to the bc plane": 0.31, "along b": 0.84, "at 6° from c": 1.3}, "electron_density_of_states_mass_mₑ": 0.76, "effective_density_of_conduction_states_at_300_K_per_cm3": 1.7e+19, "conduction_bottom_at": "zone-boundary point k = (0, 0, 0.5)", "distance_to_the_next_conduction_band_eV": 0.4, "hole_mass_mₑ": 0.73, "hole_masses_by_direction_mₑ": {"along b": 0.28, "at 3° from a": 3.4, "at 3° from the normal to the ab plane": 4.7}, "hole_density_of_states_mass_mₑ": 4.0, "effective_density_of_valence_states_at_300_K_per_cm3": 2e+20, "valence_top_at": "near k = (0.17, 0.13, 0.27)", "distance_to_the_next_valence_band_eV": 0.84}, "structure": {"cell": {"a": 17.736, "b": 4.082, "c": 8.789, "beta": 118.24}, "sites": [["Cs", "4i", 0.1157, 0, 0.5337], ["Pb", "2a", 0, 0, 0], ["Sn", "4i", 0.3052, 0, 0.9489], ["S", "4i", 0.186, 0, 0.2369], ["S", "4i", 0.4541, 0, 0.1954]], "relaxed_in": "r²SCAN+rVV10", "starting_structure": "a calculated one from the Alexandria database"}, "ground_state": {"method": "r²SCAN+rVV10", "program": "dft", "energy_above_hull_meV_per_atom": 38, "magnetic_order": "none"}, "notes_on_the_results": {"notes": ["The remaining notes are on the crystal's structure and ground state.", "Spin–orbit coupling narrows the gap in r²SCAN+rVV10 little, if at all. In our tests on such compounds of Pb, Bi or Po, that gap was typically 20 to 30% narrower than HSE06's, which may itself be too wide."]}, "run_times": {"this_property": ["r²SCAN+rVV10 single point with band energies, 5 runs (9 atoms, 40 k-points): from 6 s (bands at 58 k-points) to 29 s (bands at 320 k-points) on 16 vCPUs (Intel Xeon), summing to 79 s.", "r²SCAN+rVV10 single point with band energies, 2 runs (9 atoms, 40 k-points): 11 s (bands at 1 k-point) and 13 s (bands at 20 k-points) on 4 vCPUs (Intel Xeon).", "BoltzTraP2, band interpolation and Boltzmann transport (9 atoms, 3 bands, 557 irreducible k-points): 23 s on 4 vCPUs (AMD EPYC).", "Together these used 24 vCPU-minutes."]}}